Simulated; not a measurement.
{"fragment": "SiI3CH3", "formula": "SiCH3I3", "face": "Cu(111)", "about": "Part of a network of reactions for the thermal atomic layer deposition of Cu on itself. The slab was cut from the crystal at rev-vdW-DF2's lattice (a = 3.608 Å), and is 6.2 Å thick, with its lowest 50% of atoms held. In rev-vdW-DF2's tests of this slab with Cl, CO and an adatom, a finer k-mesh than the energies' moved an energy of adsorption by up to 0.02 eV (1.4%), a wider cell (where the site was the same) by 0.03 eV (2.2%), and more held layers by 0.04 eV (3.0%), where the percentages are of those energies' mean size.", "method": "Plane-wave PAW DFT. rev-vdW-DF2 made the structures and vibrations, from starts that learned potentials proposed, and r²SCAN+rVV10, optB88-vdW and RPBE are single points on those structures. optB88-vdW is close kin to rev-vdW-DF2, so their agreement shows little, and RPBE has no dispersion, so it binds large fragments too weakly. A star marks what is adsorbed. Each fragment is alone in its cell on a clean face, where a film that grows is crowded and rough. Energies are electronic, with no zero-point energy unless they say so. The slab is Cu64, with its lowest 32 atoms held, in a cell of 0.90 nm² by 25 Å, with a dipole correction. Its k-mesh is 2×2 shifted for structures and 4×4 shifted for energies, which are extrapolated from a Gaussian smearing of 0.2 eV. Each energy had a search for lower electronic states. rev-vdW-DF2's also tested for a magnet, and the other methods have spin only where it found one. Free molecules and solids were relaxed in rev-vdW-DF2 too, in cells and meshes of their own, and each method has one cutoff for them and the slab. Atoms count as bonded within 1.22 times the sum of their covalent radii plus 0.1 Å, and hollows of different stacking aren't told apart. Wavenumbers are with the slab held still, so by the reduced mass the stretch of a bond to one of its atoms is too low, by up to about half where that atom is much the lighter.", "search": "The learned potential PET-MAD relaxed 112 starts, which were made by bringing the free molecule down onto the face, so a form that lies behind a barrier isn't among them. It then tried 96 changes to the lowest. Another learned potential relaxed 144 more starts. DFT relaxed 5 of the proposed structures.", "known_errors": ["Against 9 binding energies of H, O and small molecules on Ru, Rh and Ir, derived from measurements, the mean absolute error was 0.33 eV (29% of the mean size) in rev-vdW-DF2, 0.49 (43%) in r²SCAN+rVV10, 0.33 (29%) in optB88-vdW and 0.29 (25%) in RPBE. In rev-vdW-DF2, all of them were too strong. RPBE's error is mostly that of NH₃ and two alkanes, which it binds too weakly or not at all. In rev-vdW-DF2, 7 differences between them of over 0.2 eV (0.61 on average) were 25% off, and 100% had the right sign. So rev-vdW-DF2 missed our pass mark (0.2 eV and 25%, with differences under 50% off and 85% right in sign). Trends between faces are barely tested. No measured case had a halogen, a precursor or a large ligand, or was on Mo or a compound.", "A random 75 early fragments were searched again, about three times as hard and from another seed. In rev-vdW-DF2 that found a state over 0.1 eV lower (3% of a mean formation energy) in 6 of them, by at most 0.8 eV. The larger ones among them had had about 50 to 65 starts on PET-MAD, where later ones have 112."], "adsorption_energy_eV": {"reaction": "SiI3CH3(g) → SiI3CH3*", "rev-vdW-DF2": -0.86, "r²SCAN+rVV10": -1.14, "optB88-vdW": -0.94, "RPBE": 0.64, "range": "1.78 eV, 199% of their mean size (0.28 eV without RPBE)", "signs": "differ, but only by RPBE's"}, "formation_energy_eV": {"reaction": "CH4(g) + SiH4(g) + 3 HI(g) → SiI3CH3* + 4 H2(g)", "rev-vdW-DF2": -2.81, "r²SCAN+rVV10": -3.18, "optB88-vdW": -2.95, "RPBE": -0.95, "range": "2.23 eV, 90% of their mean size (0.37 eV without RPBE)", "signs": "agree"}, "desorption": {"about": "Whole, by detailed balance with an ideal gas, assuming that every collision sticks with no barrier, on 15 sites a nm². It may react sooner. The adsorbate's atoms vibrate harmonically on a rigid slab, with imaginary modes and those under 50 cm⁻¹ raised to that, which understates the entropy of what is loosely bound.", "°C": [200, 300, 400], "rev-vdW-DF2_zero_point_change_on_adsorbing_eV": -0.01, "free_energy_of_adsorption_at_10_Pa_eV": {"rev-vdW-DF2": [0.44, 0.7, 0.96], "r²SCAN+rVV10": [0.16, 0.41, 0.67], "optB88-vdW": [0.36, 0.62, 0.87]}, "log10_rate_constant_per_s": {"rev-vdW-DF2": [8.3, 9.7, 10.7], "r²SCAN+rVV10": [5.3, 7.2, 8.5], "optB88-vdW": [7.4, 9.0, 10.1], "range": [3.0, 2.5, 2.2]}, "unbound_at_this_structure_or_too_weakly_bound_for_a_rate_in": ["RPBE"]}, "in_rev-vdW-DF2": {"bonded": "I to 1 Cu (×3)", "bonds_to_the_slab_Å": {"I6–Cu(s)": [2.89], "I7–Cu(s)": [2.89], "I8–Cu(s)": [2.88]}, "own_bonds_Å": {"C1–H2": 1.1, "C1–H3": 1.1, "C1–H4": 1.1, "C1–Si5": 1.88, "Si5–I6": 2.52, "Si5–I7": 2.52, "Si5–I8": 2.51}, "bader_charge_e": 0.04, "bader_charges_e": {"C1": -0.72, "H2": 0.04, "H3": 0.04, "H4": 0.04, "Si5": 1.66, "I6": -0.34, "I7": -0.34, "I8": -0.35}, "work_function_eV": {"clean": 5.02, "with_it": 3.51}, "d_band_centre_of_the_bonded_atoms_when_clean_eV": -2.44, "largest_move_of_a_slab_atom_Å": 0.04, "wavenumbers_cm-1": "13 15 15 31 33 34 65 65 96 119 128 164 188 316 318 681 750 752 1219 1393 1393 2945 3034 3035", "poses_and_their_eV_above_it_on_the_structures_mesh": [["I to 1 Cu (×3)", 0.0], ["I to 1 Cu (×3)", 0.03], ["I to 2 Cu (×3)", 0.03]], "structure_Å": "C1 0.00 0.00 5.61; H2 0.00 1.03 5.98; H3 0.90 -0.52 5.98; H4 -0.90 -0.52 5.98; Si5 -0.01 0.00 3.73; I6 -0.02 -2.33 2.77; I7 2.01 1.18 2.77; I8 -2.03 1.17 2.80; Cu(s) -0.06 -1.46 0.02; Cu(s) 1.23 0.77 0.02; Cu(s) -1.35 0.77 0.03"}, "run_times": ["a search for a fragment's poses with the learned potential PET-MAD (72 atoms): 477 s on 16 vCPUs (AMD EPYC).", "relaxations with a learned potential, and not DFT (72 atoms): 16 s on one shared H100.", "rev-vdW-DF2 relaxation of a slab, 6 runs (64 to 72 atoms): 33 to 345 s each on 16 vCPUs (AMD EPYC, Intel Xeon).", "rev-vdW-DF2 single point on a slab, with a search for lower electronic states, 3 runs (64 to 72 atoms): 22 to 1,194 s each on 16 vCPUs (AMD EPYC, Intel Xeon).", "r²SCAN+rVV10 single point on a slab, with a search for lower electronic states, 2 runs (64 to 72 atoms): 210 to 456 s each on 16 vCPUs (AMD EPYC, Intel Xeon).", "optB88-vdW single point on a slab, with a search for lower electronic states, 2 runs (64 to 72 atoms): 73 to 96 s each on 16 vCPUs (Intel Xeon).", "RPBE single point on a slab, with a search for lower electronic states, 2 runs (64 to 72 atoms): 50 to 70 s each on 16 vCPUs (AMD EPYC, Intel Xeon).", "rev-vdW-DF2 force constants of an adsorbate by finite differences in the DFT code, 2 runs (72 atoms): 559 to 720 s each on 16 vCPUs (AMD EPYC, Intel Xeon)."]}